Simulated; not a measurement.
{"formula": "ZrMo2O8", "space_group": "Pmn2_1", "property": "refractive index and optical absorption", "method": {"name": "r²SCAN by independent particles, moved to HSE06's gap, without excitons, local fields, phonons or spin–orbit coupling", "program": "dft", "known_error": "In our tests on 54 crystals with direct gaps over 1.2 eV, it missed the refractive index measured below the gap by 3% on average, while Abbe numbers were about a quarter too high, and absorption near the edge was often only half the measured."}, "notes": ["The onsets share the error of HSE06's gap. In our tests on 35 oxides of early transition metals to which it gave over 4 eV, HSE06's gap was always wider than the measured one, mostly an edge of absorption, by 1.0 eV on average.", "Coordinates of k are in the reciprocal axes of the conventional cell.", "The remaining notes are on the crystal's structure and ground state.", "A real form can lie above another if it is made at high pressure or temperature. DFT can also misrank two forms, as r²SCAN puts rutile above anatase, and hcp Co above bcc.", "In a wide-gap oxide of Ti, V, Nb, Ta, Mo or W, the gap in r²SCAN is typically 0 to 15% below the measured edge of absorption, by our tests."], "caution": "The crystal's structure or ground state is in some doubt; see the notes after the results.", "structure": {"cell": {"a": 5.908, "b": 7.34, "c": 9.195}, "sites": [["Zr", "2a", 0, 0.2389, 0], ["Mo", "2a", 0, 0.0781, 0.4012], ["Mo", "2a", 0, 0.5459, 0.6759], ["O", "2a", 0, 0.127, 0.2119], ["O", "2a", 0, 0.2757, 0.4992], ["O", "2a", 0, 0.3495, 0.7952], ["O", "2a", 0, 0.724, 0.7926], ["O", "4b", 0.2433, 0.9454, 0.447], ["O", "4b", 0.2455, 0.4197, 0.0725]], "relaxed_in": "r²SCAN", "starting_structure": "a calculated one from the Materials Project"}, "values": {"refractive_index_at_long_wavelengths": 1.92, "electronic_permittivity": 3.67, "refractive_index_at_589_nm": 1.97, "refractive_index_at_589_nm_by_polarisation": {"along a": 1.96, "along b": 1.98, "along c": 1.98}, "birefringence_at_long_wavelengths": 0.018, "birefringence_at_589_nm": 0.018, "abbe_number": 24, "onset_of_direct_absorption_at_1_per_μm_eV": 4.87, "onset_above_band_gap_eV": 0.24, "onset_of_direct_absorption_at_10_per_μm_eV": 5.08, "direct_absorption_at_589_nm_per_μm": 0, "efficiency_of_an_ideal_solar_cell_0.5_μm_thick_by_direct_absorption_percent": 0.0}, "ground_state": {"method": "r²SCAN", "program": "dft", "energy_above_hull_meV_per_atom": 8, "magnetic_order": "none"}, "notes_on_the_results": {"notes": ["Every transition is moved up by 1.01 eV, which makes the least direct gap 4.78 eV, as in HSE06. The band gap in HSE06 is 4.63 eV, and without phonons nothing is absorbed between the two.", "The transition across r²SCAN's least direct gap, at the zone-boundary point k = (0, 0.5, 0), is forbidden or nearly so: its Kane energy 2|p|²/m is under 0.01 eV. The first transition at that point whose mean Kane energy is 1 eV or more lies 0.56 eV higher.", "Some polarisation reaches 1 per μm at 4.84 eV, and at 4.98 eV all of them do, a spread of 0.14 eV. By axis, it is first reached at 4.84 eV along a, 4.98 eV along b and 4.96 eV along c.", "Up to 12 eV, the mean ε₂, smoothed, has peaks of 7.5 at 6.0 eV, 4.3 at 7.6 eV and 3.4 at 10.3 eV.", "The remaining notes are on the crystal's structure and ground state.", "The crystal lies 8 meV per atom above another structure of this formula, a measured one (COD 1540280) in space group C2/c."]}, "run_times": {"this_property": ["HSE06 single point with band energies (22 atoms, 18 k-points, bands at 4 k-points): 70 s on 16 vCPUs (AMD EPYC).", "r²SCAN single point with independent-particle optics, 2 runs (22 atoms, 54 k-points): 41 s (1 k-point for the optics, 73 empty bands) and 10 min (109 empty bands) on 4 vCPUs (AMD EPYC).", "Together these used 62 vCPU-minutes."]}}